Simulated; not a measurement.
{"formula": "KMgAsO4·6H2O", "space_group": "Pmn2_1", "property": "Seebeck coefficient against doping and temperature", "of": {"carriers": "holes"}, "method": {"name": "Boltzmann equation at a constant relaxation time, on r²SCAN's bands with spin–orbit coupling and without rVV10", "program": "The DFT code and BoltzTraP2 26.3.1", "known_error": "In our only tests with gaps over 1 eV in r²SCAN, on three oxides and TiCoSb, whose gaps reach 2.2 eV, it fell short of all 14 measured coefficients, typically by a third. Our checks add no k-points between the lines that a note describes, so a value can occasionally be off by several times what they show, above all where many bands cross near an edge, as in a supercell."}, "notes": ["Each mass is that of one parabolic band with as many holes and the same conductivity or Seebeck coefficient.", "The values without an axis are for grains of all orientations side by side.", "While one sign of carrier conducts, the coefficient depends on how the relaxation time changes with energy, and not on its length. The second set of values has scattering in proportion to the density of states, which in doped crystals missed measurements by more, nearly always falling short, and sometimes had the wrong sign.", "Doping only moves the Fermi level in the static crystal's bands, which is crude at 10²¹ per cm³. Phonon drag and polarons are left out, and whether the crystal can be so doped or so heated isn't calculated.", "The remaining notes are on the crystal's structure and ground state.", "The gap in r²SCAN+rVV10 is typically 20 to 30% too narrow, by our tests."], "caution": "Some of these results are doubtful; see the notes after them.", "values": {"net_doping_per_cm3": [1e+18, 1e+19, 1e+20, 1e+21], "seebeck_coefficient_microvolt_per_K": {"300 K": [822, 624, 426, 233], "600 K": [877, 678, 480, 281], "900 K": [889, 690, 492, 292]}, "seebeck_coefficient_with_scattering_by_density_of_states_microvolt_per_K": {"300 K": [795, 596, 400, 218], "600 K": [889, 691, 492, 296], "900 K": [903, 704, 506, 306]}, "seebeck_coefficient_by_axis_microvolt_per_K": {"a": {"300 K": [800, 601, 403, 206], "600 K": [873, 675, 477, 280], "900 K": [899, 701, 502, 304]}, "b": {"300 K": [861, 663, 465, 273], "600 K": [884, 685, 487, 286], "900 K": [881, 682, 484, 282]}, "c": {"300 K": [796, 597, 399, 205], "600 K": [862, 663, 465, 267], "900 K": [882, 684, 485, 286]}}, "conductivity_over_relaxation_time_1e18_per_ohm_m_s": {"300 K": [0.00088, 0.0088, 0.087, 0.8], "600 K": [0.00062, 0.0062, 0.062, 0.6], "900 K": [0.00052, 0.0052, 0.051, 0.5]}, "conductivity_over_relaxation_time_by_axis_1e18_per_ohm_m_s": {"a": {"300 K": [0.0013, 0.013, 0.12, 1.1], "600 K": [0.00078, 0.0078, 0.077, 0.74], "900 K": [0.00066, 0.0066, 0.066, 0.65]}, "b": {"300 K": [0.001, 0.01, 0.099, 0.96], "600 K": [0.00086, 0.0086, 0.086, 0.85], "900 K": [0.00071, 0.0071, 0.071, 0.69]}, "c": {"300 K": [0.00038, 0.0038, 0.037, 0.33], "600 K": [0.00022, 0.0022, 0.022, 0.21], "900 K": [0.00018, 0.0018, 0.017, 0.17]}}, "fermi_level_below_the_valence_band_top_eV": {"300 K": [-0.2, -0.14, -0.08, -0.01], "600 K": [-0.44, -0.32, -0.2, -0.08], "900 K": [-0.69, -0.51, -0.33, -0.15]}, "conductivity_mass_in_electron_masses": {"300 K": [32, 32, 32, 35], "600 K": [45, 45, 46, 47], "900 K": [55, 55, 55, 56]}, "seebeck_mass_in_electron_masses": {"300 K": [13, 13, 13, 13], "600 K": [9.7, 9.7, 9.7, 9.4], "900 K": [7.1, 7.1, 7.1, 6.9]}, "highest_power_factor_over_relaxation_time_1e10_W_per_m_K2_s": {"300 K": 4.3, "600 K": 4.7, "900 K": 4.3}, "doping_at_that_power_factor_per_cm3": {"300 K": 1e+21, "600 K": 1e+21, "900 K": 1e+21}, "seebeck_coefficient_at_that_power_factor_microvolt_per_K": {"300 K": 233, "600 K": 281, "900 K": 292}, "gap_of_these_bands_eV": 4.78}, "structure": {"cell": {"a": 7.19, "b": 6.21, "c": 10.773}, "sites": [["K", "2a", 0, 0.0976, -0.0052], ["Mg", "2a", 0, 0.1382, 0.3254], ["H", "4b", 0.1016, 0.7937, 0.4681], ["H", "4b", 0.1113, 0.4905, 0.1968], ["H", "4b", 0.1812, 0.8937, 0.6961], ["H", "4b", 0.1846, 0.6647, 0.9147], ["H", "4b", 0.1899, 0.2905, 0.5293], ["H", "4b", 0.2446, 0.865, 0.2054], ["As", "2a", 0, 0.501, 0.7235], ["O", "2a", 0, 0.3975, 0.2067], ["O", "2a", 0, 0.505, 0.8803], ["O", "2a", 0, 0.7542, 0.6654], ["O", "2a", 0, 0.8305, 0.4134], ["O", "4b", 0.1928, 0.3741, 0.6712], ["O", "4b", 0.2042, 0.0182, 0.2107], ["O", "4b", 0.2138, 0.2377, 0.4431]], "relaxed_in": "r²SCAN+rVV10", "starting_structure": "a calculated one from the Materials Project"}, "ground_state": {"method": "r²SCAN+rVV10", "program": "dft", "energy_above_hull_meV_per_atom": 22, "magnetic_order": "none"}, "notes_on_the_results": {"notes": ["The holes are so heavy that they may hop rather than move in bands, which the calculation assumes.", "The bands have a gap of 4.78 eV, against a gap of 4.78 eV without spin–orbit coupling.", "Within 0.3 eV of their top, the valence bands have maxima at the zone-boundary point k = (0.5, 0.5, 0) (one valley, shared by 2 bands), at the zone-boundary point k = (0.5, 0.5, 0.5) (one valley, shared by 2 bands, 0.04 eV lower), at the zone-boundary point k = (0, 0.5, 0) (one valley, 0.11 eV lower) and at the zone-boundary point k = (0, 0.5, 0.5) (one valley, 0.16 eV lower). Here k is in the reciprocal axes of the conventional cell. Valleys with a barrier of under 15 meV between them count as one. Where two bands cross, the interpolation can make the crossing look like a valley.", "The sums count the calculated bands' states within 1.2 eV of the band edges, with BoltzTraP2's limit on the Fermi function's argument (fd._FD_XMAX) set to 60. For the second set, our script finds the mean squared velocity at each energy in bins of 0.005 meV, on up to eight randomly shifted k-meshes.", "BoltzTraP2 interpolated the bands from 205 k-points that symmetry leaves distinct, and misses further points near the edges by about 1 meV. The crystal's lattice planes lie up to 10.8 Å apart, so each k-point near a band edge was put on a line of 12 across the zone, at right angles to those planes. As a check, the sums were repeated with lines of half as many, and with a Fourier series that is smoother from one line to the next, each time with other random shifts. That changes the given tables of Seebeck coefficients and conductivities by 5% or less, with a coefficient's size taken as at least 86 μV/K and at most 500.", "The highest power factor is sought among the dopings of 10¹⁷ to 10²¹ per cm³ that give the coefficient the carriers' own sign, and leave the Fermi level within 0.5 eV of the gap. At 300, 600 and 900 K it is still rising at one of those limits."]}, "run_times": {"this_property": ["r²SCAN single point (50 atoms, 24 k-points): 24 s on 4 vCPUs (AMD EPYC).", "r²SCAN single point (50 atoms, 90 k-points): 22 s on 16 vCPUs (AMD EPYC).", "r²SCAN single point with band energies, 2 runs (50 atoms, 24 k-points): 15 s (bands at 14 k-points) and 29 s (bands at 58 k-points) on 16 vCPUs (AMD EPYC).", "r²SCAN+SOC single point with band energies, 3 runs (50 atoms, 24 k-points): from 53 s (bands at 24 k-points) to 1.8 min (bands at 72 k-points) on 16 vCPUs (Intel Xeon), summing to 3.9 min.", "r²SCAN+SOC single point with band energies (50 atoms, 24 k-points, bands at 124 k-points): 3.8 min on 16 vCPUs (Intel Xeon).", "BoltzTraP2, band interpolation and Boltzmann transport, 3 runs (50 atoms, 42 bands): from 36 s (205 irreducible k-points) to 38 s (147 irreducible k-points) on 4 vCPUs (AMD EPYC), summing to 1.9 min.", "BoltzTraP2, band interpolation and search for valleys (50 atoms, 42 bands, 87 irreducible k-points): 3 s on 4 vCPUs (AMD EPYC).", "Together these used 2.5 vCPU-hours."]}}